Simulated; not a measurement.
{"formula": "NbVO4", "space_group": "P2_1/c", "property": "infrared spectrum", "method": {"name": "r²SCAN+U (U = 1 eV on V), from the harmonic vibrations at Γ and the Born charges, with those charges from Berry phases, and with the electronic permittivity in HSE06", "program": "dft", "known_error": "In our tests of r²SCAN on 200 measured infrared and Raman lines of 41 crystals, half of the frequencies were within 1.6% and nine in ten within 7%, soft ones worst, but no intensity was compared with a measurement; none of those tests was on a magnet."}, "notes": ["In our tests HSE06's electronic permittivity was 5% below the measured one in MnO, and 7 to 25% below PBEsol+U's in four oxides.", "By symmetry, the optical modes are 18Ag + 18Bg, seen in Raman spectra alone; and 17Au + 16Bu, seen in infrared spectra alone.", "Only a few kinds of bond are examined in naming a mode's motion, so it may also stretch others.", "The magnetic order has less symmetry than the atoms, and the modes are averaged over its domains, so any splitting that it causes is left out.", "The lines are at their harmonic, transverse frequencies. Stability away from Γ wasn't calculated. Intensities are areas, averaged over directions and for a mole of the formula as it's written. A relative one has the largest as 100, and is null where symmetry forbids the line. Brackets give the direction of the field that is absorbed. Only the main shares of the kinetic energy are given.", "The remaining notes are on the crystal's structure and ground state.", "In our tests on oxides, the gap in r²SCAN with a U missed measured ones by 0.5 eV on average, and was about as often too wide as too narrow.", "r²SCAN+U can choose the wrong magnetic order, or give one to a crystal that really has none.", "With a U, an order of the d orbitals can distort a crystal far more than it really does."], "caution": "The crystal's structure or ground state is in some doubt; see the notes after the results.", "values": {"infrared_active_lines": 33, "strongest_line_cm-1": 172, "its_intensity_km_per_mol": 1363, "total_intensity_km_per_mol": 11152, "highest_polar_longitudinal_frequency_cm-1": 833, "lines": [{"frequency_cm-1": 93, "symmetry": "Bg", "relative_intensity": null, "raman_active": true, "kinetic_energy": "Nb 85%"}, {"frequency_cm-1": 102, "symmetry": "Bu (⊥ b)", "relative_intensity": 22, "raman_active": false, "kinetic_energy": "Nb 40%, V 39%, O 21%"}, {"frequency_cm-1": 117, "symmetry": "Au (∥ b)", "relative_intensity": 15, "raman_active": false, "kinetic_energy": "V 46%, O 28%, Nb 26%"}, {"frequency_cm-1": 128, "symmetry": "Ag", "relative_intensity": null, "raman_active": true, "kinetic_energy": "Nb 80%"}, {"frequency_cm-1": 153, "symmetry": "Ag", "relative_intensity": null, "raman_active": true, "kinetic_energy": "Nb 48%, V 44%"}, {"frequency_cm-1": 166, "symmetry": "Ag", "relative_intensity": null, "raman_active": true, "kinetic_energy": "O 50%, V 26%, Nb 23%"}, {"frequency_cm-1": 172, "symmetry": "Au (∥ b)", "relative_intensity": 100, "raman_active": false, "kinetic_energy": "Nb 52%, O 45%", "motion": "stretches Nb–O"}, {"frequency_cm-1": 178, "symmetry": "Bg", "relative_intensity": null, "raman_active": true, "kinetic_energy": "V 68%, Nb 18%"}, {"frequency_cm-1": 186, "symmetry": "Ag", "relative_intensity": null, "raman_active": true, "kinetic_energy": "Nb 59%, O 24%, V 16%"}, {"frequency_cm-1": 186, "symmetry": "Bu (⊥ b)", "relative_intensity": 78, "raman_active": false, "kinetic_energy": "Nb 47%, O 36%, V 17%"}, {"frequency_cm-1": 189, "symmetry": "Bg", "relative_intensity": null, "raman_active": true, "kinetic_energy": "Nb 65%, O 30%"}, {"frequency_cm-1": 205, "symmetry": "Au (∥ b)", "relative_intensity": 5, "raman_active": false, "kinetic_energy": "Nb 57%, O 37%"}, {"frequency_cm-1": 231, "symmetry": "Bg", "relative_intensity": null, "raman_active": true, "kinetic_energy": "O 76%, Nb 21%"}, {"frequency_cm-1": 243, "symmetry": "Ag", "relative_intensity": null, "raman_active": true, "kinetic_energy": "O 77%, V 21%"}, {"frequency_cm-1": 258, "symmetry": "Bu (⊥ b)", "relative_intensity": 69, "raman_active": false, "kinetic_energy": "O 72%, Nb 21%"}, {"frequency_cm-1": 260, "symmetry": "Ag", "relative_intensity": null, "raman_active": true, "kinetic_energy": "O 58%, V 29%"}, {"frequency_cm-1": 260, "symmetry": "Au (∥ b)", "relative_intensity": 1, "raman_active": false, "kinetic_energy": "O 50%, Nb 35%, V 15%"}, {"frequency_cm-1": 270, "symmetry": "Bu (⊥ b)", "relative_intensity": 29, "raman_active": false, "kinetic_energy": "O 60%, Nb 23%, V 18%"}, {"frequency_cm-1": 274, "symmetry": "Au (∥ b)", "relative_intensity": 2, "raman_active": false, "kinetic_energy": "O 52%, V 48%"}, {"frequency_cm-1": 278, "symmetry": "Bg", "relative_intensity": null, "raman_active": true, "kinetic_energy": "O 49%, V 47%"}, {"frequency_cm-1": 288, "symmetry": "Bg", "relative_intensity": null, "raman_active": true, "kinetic_energy": "V 53%, O 36%"}, {"frequency_cm-1": 294, "symmetry": "Au (∥ b)", "relative_intensity": 22, "raman_active": false, "kinetic_energy": "O 78%, V 18%"}, {"frequency_cm-1": 297, "symmetry": "Bg", "relative_intensity": null, "raman_active": true, "kinetic_energy": "Nb 59%, O 25%, V 16%"}, {"frequency_cm-1": 298, "symmetry": "Au (∥ b)", "relative_intensity": 0, "raman_active": false, "kinetic_energy": "Nb 51%, O 33%, V 16%"}, {"frequency_cm-1": 308, "symmetry": "Bu (⊥ b)", "relative_intensity": 23, "raman_active": false, "kinetic_energy": "O 75%, Nb 16%"}, {"frequency_cm-1": 313, "symmetry": "Ag", "relative_intensity": null, "raman_active": true, "kinetic_energy": "O 73%, V 20%"}, {"frequency_cm-1": 326, "symmetry": "Ag", "relative_intensity": null, "raman_active": true, "kinetic_energy": "O 39%, V 38%, Nb 23%"}, {"frequency_cm-1": 335, "symmetry": "Bu (⊥ b)", "relative_intensity": 32, "raman_active": false, "kinetic_energy": "O 77%"}, {"frequency_cm-1": 338, "symmetry": "Bg", "relative_intensity": null, "raman_active": true, "kinetic_energy": "O 91%"}, {"frequency_cm-1": 340, "symmetry": "Au (∥ b)", "relative_intensity": 20, "raman_active": false, "kinetic_energy": "V 51%, O 43%"}, {"frequency_cm-1": 351, "symmetry": "Bu (⊥ b)", "relative_intensity": 26, "raman_active": false, "kinetic_energy": "O 73%, V 22%", "motion": "stretches V–O"}, {"frequency_cm-1": 360, "symmetry": "Bg", "relative_intensity": null, "raman_active": true, "kinetic_energy": "O 61%, V 37%"}, {"frequency_cm-1": 366, "symmetry": "Bu (⊥ b)", "relative_intensity": 34, "raman_active": false, "kinetic_energy": "V 61%, O 33%", "motion": "stretches V–O"}, {"frequency_cm-1": 369, "symmetry": "Ag", "relative_intensity": null, "raman_active": true, "kinetic_energy": "O 71%, V 22%", "motion": "stretches V–O"}, {"frequency_cm-1": 370, "symmetry": "Au (∥ b)", "relative_intensity": 0, "raman_active": false, "kinetic_energy": "O 92%"}, {"frequency_cm-1": 380, "symmetry": "Au (∥ b)", "relative_intensity": 4, "raman_active": false, "kinetic_energy": "O 79%, V 18%"}, {"frequency_cm-1": 386, "symmetry": "Bu (⊥ b)", "relative_intensity": 62, "raman_active": false, "kinetic_energy": "V 45%, O 38%, Nb 17%", "motion": "stretches V–O"}, {"frequency_cm-1": 387, "symmetry": "Ag", "relative_intensity": null, "raman_active": true, "kinetic_energy": "O 77%"}, {"frequency_cm-1": 391, "symmetry": "Bg", "relative_intensity": null, "raman_active": true, "kinetic_energy": "O 64%, V 32%", "motion": "stretches V–O"}, {"frequency_cm-1": 409, "symmetry": "Bg", "relative_intensity": null, "raman_active": true, "kinetic_energy": "O 96%", "motion": "stretches V–O"}, {"frequency_cm-1": 416, "symmetry": "Ag", "relative_intensity": null, "raman_active": true, "kinetic_energy": "O 78%, V 17%"}, {"frequency_cm-1": 416, "symmetry": "Bu (⊥ b)", "relative_intensity": 54, "raman_active": false, "kinetic_energy": "O 89%", "motion": "stretches Nb–O"}, {"frequency_cm-1": 420, "symmetry": "Ag", "relative_intensity": null, "raman_active": true, "kinetic_energy": "O 85%", "motion": "stretches V–O"}, {"frequency_cm-1": 424, "symmetry": "Au (∥ b)", "relative_intensity": 21, "raman_active": false, "kinetic_energy": "O 80%, V 19%", "motion": "stretches V–O"}, {"frequency_cm-1": 432, "symmetry": "Bg", "relative_intensity": null, "raman_active": true, "kinetic_energy": "O 96%", "motion": "stretches V–O"}, {"frequency_cm-1": 434, "symmetry": "Ag", "relative_intensity": null, "raman_active": true, "kinetic_energy": "O 92%"}, {"frequency_cm-1": 439, "symmetry": "Bu (⊥ b)", "relative_intensity": 11, "raman_active": false, "kinetic_energy": "O 93%", "motion": "stretches V–O"}, {"frequency_cm-1": 441, "symmetry": "Au (∥ b)", "relative_intensity": 37, "raman_active": false, "kinetic_energy": "O 92%", "motion": "stretches Nb–O and V–O"}, {"frequency_cm-1": 447, "symmetry": "Bg", "relative_intensity": null, "raman_active": true, "kinetic_energy": "O 95%"}, {"frequency_cm-1": 449, "symmetry": "Bu (⊥ b)", "relative_intensity": 19, "raman_active": false, "kinetic_energy": "O 92%", "motion": "stretches V–O"}, {"frequency_cm-1": 458, "symmetry": "Bg", "relative_intensity": null, "raman_active": true, "kinetic_energy": "O 93%", "motion": "stretches V–O and Nb–O"}, {"frequency_cm-1": 467, "symmetry": "Ag", "relative_intensity": null, "raman_active": true, "kinetic_energy": "O 92%", "motion": "stretches Nb–O and V–O"}, {"frequency_cm-1": 480, "symmetry": "Ag", "relative_intensity": null, "raman_active": true, "kinetic_energy": "O 83%", "motion": "stretches V–O"}, {"frequency_cm-1": 483, "symmetry": "Au (∥ b)", "relative_intensity": 13, "raman_active": false, "kinetic_energy": "O 96%", "motion": "stretches V–O and Nb–O"}, {"frequency_cm-1": 495, "symmetry": "Au (∥ b)", "relative_intensity": 0, "raman_active": false, "kinetic_energy": "O 89%", "motion": "stretches V–O and Nb–O"}, {"frequency_cm-1": 508, "symmetry": "Bu (⊥ b)", "relative_intensity": 25, "raman_active": false, "kinetic_energy": "O 91%", "motion": "stretches V–O and Nb–O"}, {"frequency_cm-1": 528, "symmetry": "Bg", "relative_intensity": null, "raman_active": true, "kinetic_energy": "O 92%", "motion": "stretches V–O"}, {"frequency_cm-1": 533, "symmetry": "Au (∥ b)", "relative_intensity": 60, "raman_active": false, "kinetic_energy": "O 94%", "motion": "stretches Nb–O and V–O"}, {"frequency_cm-1": 535, "symmetry": "Ag", "relative_intensity": null, "raman_active": true, "kinetic_energy": "O 95%", "motion": "stretches Nb–O"}, {"frequency_cm-1": 540, "symmetry": "Bu (⊥ b)", "relative_intensity": 26, "raman_active": false, "kinetic_energy": "O 92%", "motion": "stretches Nb–O"}, {"frequency_cm-1": 555, "symmetry": "Au (∥ b)", "relative_intensity": 0, "raman_active": false, "kinetic_energy": "O 93%", "motion": "stretches Nb–O"}, {"frequency_cm-1": 565, "symmetry": "Bu (⊥ b)", "relative_intensity": 3, "raman_active": false, "kinetic_energy": "O 97%", "motion": "stretches V–O and Nb–O"}, {"frequency_cm-1": 591, "symmetry": "Ag", "relative_intensity": null, "raman_active": true, "kinetic_energy": "O 93%", "motion": "stretches Nb–O"}, {"frequency_cm-1": 596, "symmetry": "Bg", "relative_intensity": null, "raman_active": true, "kinetic_energy": "O 95%", "motion": "stretches Nb–O and V–O"}, {"frequency_cm-1": 704, "symmetry": "Bg", "relative_intensity": null, "raman_active": true, "kinetic_energy": "O 82%, Nb 16%", "motion": "stretches Nb–O"}, {"frequency_cm-1": 764, "symmetry": "Ag", "relative_intensity": null, "raman_active": true, "kinetic_energy": "O 97%", "motion": "stretches Nb–O and V–O"}, {"frequency_cm-1": 768, "symmetry": "Au (∥ b)", "relative_intensity": 1, "raman_active": false, "kinetic_energy": "O 90%", "motion": "stretches V–O and Nb–O"}, {"frequency_cm-1": 793, "symmetry": "Bu (⊥ b)", "relative_intensity": 5, "raman_active": false, "kinetic_energy": "O 99%", "motion": "stretches Nb–O"}, {"frequency_cm-1": 811, "symmetry": "Bg", "relative_intensity": null, "raman_active": true, "kinetic_energy": "O 98%", "motion": "stretches Nb–O"}]}, "structure": {"cell": {"a": 4.9, "b": 4.533, "c": 11.703, "beta": 90.09}, "sites": [["Nb", "4e", 0.2459, 0.0044, 0.3275], ["V", "4e", 0.2524, 0.0005, 0.0654], ["O", "4e", 0.0723, 0.7428, 0.691], ["O", "4e", 0.0869, 0.735, 0.4375], ["O", "4e", 0.4183, 0.2476, 0.4377], ["O", "4e", 0.4249, 0.2166, 0.192]], "relaxed_in": "r²SCAN+U (U = 1 eV on V)", "starting_structure": "a calculated one from the Materials Project"}, "ground_state": {"method": "r²SCAN+U", "program": "dft", "energy_above_hull_meV_per_atom": 19, "magnetic_order": "antiferromagnetic"}, "notes_on_the_results": {"notes": ["The Born charges, as means over directions and each element's atoms, are 7.82 for Nb, 3.84 for V and −2.91 for O. A line's dipole needn't follow from the mean Born charges, since their principal values run from 3.03 to 4.46 for V and from −5.44 to −1.03 for O.", "The remaining notes are on the crystal's structure and ground state.", "The crystal's relaxation began in space group Pbcn with 24 atoms in the primitive cell, and didn't keep that symmetry.", "The crystal lies 19 meV per atom above another structure of this formula, one from OQMD in space group C2/m.", "Against the structure on which the magnetic orders were first compared, the lowest one's relaxation shifts atoms by up to 0.06 Å."]}, "run_times": {"this_property": ["r²SCAN+U finite-difference Γ-point phonons with their ground state (48 atoms, 48 k-points, spin-polarised): 90 min on 16 vCPUs (AMD EPYC).", "r²SCAN+U single point with Berry-phase polarisation, 73 runs (48 atoms, 144 k-points, spin-polarised): 1.8 to 6.5 min each on 16 vCPUs (AMD EPYC), summing to 6.1 h.", "HSE06 single point (48 atoms, 16 k-points, spin-polarised): 82 min on 16 vCPUs (AMD EPYC).", "HSE06 DFPT permittivity and Born charges with their ground state (48 atoms, 16 k-points, further k-points of its own for the field's response, spin-polarised): 33 min on 32 vCPUs (AMD EPYC).", "Together these used 161 vCPU-hours."]}}